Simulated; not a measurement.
{"formula": "Ce2Te4O11", "space_group": "C2/c", "property": "orbital make-up of the electronic states", "method": {"name": "r²SCAN+U (U = 1 eV on Ce), with Löwdin's projections of the states", "program": "dft", "known_error": "We haven't tested it with a U on an f shell, and without a U another choice of orbitals often changes a share by 10 to 60% of itself, and typically moves a centre by 0.1 eV, or by 0.3 for an early metal's d and 0.7 for a metal's p."}, "notes": ["The DFT code projects the states on free atoms' orbitals, made orthogonal by Löwdin's method, and our own script averages over energy, so counts and shares are approximate.", "A shell's centre is the mean energy of the middle 80% of its filled states, over all its element's atoms, and its marks are the means around their 10% and 90% points. Its count includes its share of the bonds, so a formally empty shell has one too.", "What a shell has below the lowest energy that is counted, as in the 2s bands of N, O and F, is left out, so its count can be short.", "Energies are from the valence-band top, and states are counted down to −12 eV, or −17 for Te 5s. A shell may have gaps between its marks, so its centre is a mean and needn't be a level. Weight in a distant band can pull a mark far out, and the centre too.", "The U lowers the filled states of the shell that it acts on and raises the empty ones, so these figures depend on its size.", "The shares of the highest filled and the lowest empty state are means over any states that are degenerate with them. Those within 0.3 eV can differ, since a flatter band nearby can outweigh that state.", "The rest of the states lies in shells that aren't named, such as most elements' outer s, or in no orbital, as between the atoms. Most metals' empty p shells aren't projected on, so their neighbours' counts and shares take in part of that weight.", "The d shell of Ce is wide enough to take in part of the neighbours' states, so its weight in the filled states can be too high.", "These states are calculated without spin–orbit coupling, which would split Ce 4f and Te 5p.", "The remaining notes are on the crystal's structure and ground state.", "In our tests on UO₂, CeO₂ and CeF₃, the gap in r²SCAN+U was about 1 to 3 eV too narrow (against the measured gaps in Chen and Kaltsoyannis, J. Phys. Chem. C 126, 11426, 2022; Lukens et al., Chemical Science, 2023; and Itoh et al., Journal of Luminescence, 2009).", "r²SCAN+U can choose the wrong magnetic order, or give one to a crystal that really has none."], "caution": "The crystal's structure or ground state is in some doubt; see the notes after the results.", "structure": {"cell": {"a": 12.784, "b": 5.29, "c": 16.475, "beta": 105.34}, "sites": [["Ce", "8f", 0.1182, 0.2467, 0.0376], ["Te", "8f", 0.1186, 0.2267, 0.7014], ["Te", "8f", 0.1315, 0.2194, 0.3724], ["O", "4e", 0, 0.6522, 0.25], ["O", "8f", 0.0262, 0.0932, 0.6018], ["O", "8f", 0.0751, 0.3773, 0.4536], ["O", "8f", 0.1437, 0.4494, 0.1705], ["O", "8f", 0.2058, 0.042, 0.9414], ["O", "8f", 0.2517, 0.4268, 0.3722]], "relaxed_in": "r²SCAN+U (U = 1 eV on Ce)", "starting_structure": "a measured one from the Crystallography Open Database"}, "values": {"filled_shells": {"Ce 5d": {"electrons_per_atom": 1.1, "centre_eV": -5.39, "lower_mark_eV": -7.7, "upper_mark_eV": -3.5}, "Ce 4f": {"electrons_per_atom": 1.2, "centre_eV": -0.33, "lower_mark_eV": -3.7, "upper_mark_eV": 0.0}, "Te 5s": {"electrons_per_atom": 1.3, "centre_eV": -10.26, "lower_mark_eV": -12.6, "upper_mark_eV": -3.1}, "Te 5p": {"electrons_per_atom": 1.9, "centre_eV": -6.39, "lower_mark_eV": -8.1, "upper_mark_eV": -3.5}, "O 2p": {"electrons_per_atom": 4.9, "centre_eV": -4.68, "lower_mark_eV": -7.4, "upper_mark_eV": -3.1}}, "shares_within_0.3_eV_of_the_valence_band_top_percent": {"Ce 4f": 98, "O 2p": 1}, "shares_within_0.3_eV_of_the_conduction_band_bottom_percent": {"Te 5p": 43, "O 2p": 17, "Ce 4f": 17, "Ce 5d": 7, "Te 5s": 3, "the rest": 14}, "shares_of_the_highest_filled_state_percent": {"Ce 4f": 98, "O 2p": 2}, "shares_of_the_lowest_empty_state_percent": {"Te 5p": 46, "O 2p": 17, "Ce 4f": 11, "Ce 5d": 9, "Te 5s": 5, "the rest": 13}, "other_spins_edge_below_the_valence_band_top_eV": 2.33, "other_spins_edge_above_the_conduction_band_bottom_eV": 0.06, "top_and_bottom_have_opposite_spins": false}, "ground_state": {"method": "r²SCAN+U", "program": "dft", "energy_above_hull_meV_per_atom": 0, "magnetic_order": "ferromagnetic", "kind_of_order_is_decided_in_this_method": false}, "notes_on_the_results": {"notes": ["The remaining notes are on the crystal's structure and ground state.", "The magnetic order is undecided, since the lowest states are too close to rank with confidence.", "The electrons with a U may settle in several states, and this is the lowest that a search found in this cell."]}, "run_times": {"this_property": ["r²SCAN+U single point with density of states (34 atoms, 6×6×6 k-mesh, 12×12×12 k-mesh for the density of states, spin-polarised): 17 min on 16 vCPUs (AMD EPYC)."]}}